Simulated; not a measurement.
{"material": "amorphous Ge₂₅Se₃₈Te₃₇", "nominal_atomic_percent": {"Ge": 25.0, "Se": 38.0, "Te": 37.0}, "how_its_cells_were_made": "A learned potential (a NEP) cooled 6 melts of about 100 atoms (starting temperature 1200 K) at 0.7 K/ps, under 0.3 GPa, and another, PET-MAD, annealed them. VASP, in r²SCAN+rVV10 without spin, then relaxed each glass's atoms and volume at 0 K. The melts were cooled under a load, which was chosen to bring six trial glasses near their measured densities. So fast a quench leaves more disorder than a real glass has, and the composition may really crystallise or unmix.", "cell": "Number 2 of 6. One cell's values scatter about the glass's.", "atoms_in_the_cell": {"Ge": 25, "Se": 38, "Te": 37}, "structure": {"method": "A learned potential's quench, last relaxed in r²SCAN+rVV10 by our DFT code.", "cubic_cell_side_angstrom": 14.855, "positions_angstrom": {"Ge": [[13.07, 0.75, 1.83], [5.15, 13.84, 6.33], [8.66, 9.98, 0.77], [7.18, 0.75, 3.73], [13.7, 14.54, 8.27], [9.95, 10.2, 12.3], [11.93, 12.63, 10.77], [3.22, 5.0, 3.89], [4.08, 7.9, 4.78], [13.12, 4.19, 3.21], [0.48, 6.65, 10.75], [8.82, 3.47, 8.64], [13.41, 9.41, 11.83], [5.95, 8.92, 7.89], [10.94, 12.62, 7.35], [3.52, 4.51, 11.23], [5.2, 2.84, 13.83], [2.97, 0.91, 11.61], [1.85, 0.14, 7.56], [8.62, 13.36, 2.25], [6.17, 9.52, 12.97], [7.96, 11.89, 7.07], [7.26, 6.14, 8.23], [11.6, 4.69, 6.56], [1.44, 2.27, 3.01]], "Se": [[12.42, 14.13, 6.29], [8.98, 13.77, 8.08], [9.89, 10.9, 6.1], [1.99, 7.1, 3.94], [7.05, 10.74, 8.95], [14.85, 1.61, 7.46], [3.4, 1.83, 1.77], [0.29, 4.1, 2.0], [10.0, 5.79, 5.21], [5.11, 5.79, 5.14], [5.77, 4.03, 11.65], [14.02, 8.14, 13.7], [11.29, 8.76, 11.0], [5.63, 7.24, 9.55], [6.88, 3.98, 7.33], [6.76, 11.08, 14.66], [2.24, 3.18, 5.1], [12.36, 0.07, 10.24], [9.05, 5.6, 9.68], [14.85, 8.92, 10.02], [12.12, 13.42, 1.5], [6.4, 12.12, 5.3], [9.27, 14.52, 4.21], [14.65, 8.24, 6.18], [2.0, 2.98, 12.25], [10.57, 2.64, 7.2], [13.39, 11.73, 12.44], [10.72, 10.31, 14.53], [0.15, 0.28, 3.23], [6.09, 1.12, 5.82], [9.66, 12.39, 11.4], [8.98, 11.07, 2.84], [7.57, 7.81, 6.53], [13.71, 4.6, 5.48], [0.76, 13.16, 8.64], [8.1, 8.79, 11.8], [12.42, 11.44, 8.8], [6.31, 14.03, 2.16]], "Te": [[7.71, 2.39, 14.85], [5.54, 7.12, 13.85], [2.06, 10.76, 2.29], [9.52, 6.47, 13.92], [8.3, 7.49, 1.35], [3.86, 1.26, 8.95], [2.69, 6.83, 12.11], [12.28, 8.51, 7.1], [14.28, 10.21, 1.73], [12.82, 3.48, 10.38], [2.74, 13.94, 5.33], [3.83, 7.69, 1.06], [4.48, 10.75, 11.42], [0.5, 5.19, 8.57], [13.33, 11.53, 4.0], [3.25, 4.44, 8.65], [3.02, 12.2, 0.14], [10.52, 3.17, 11.98], [0.81, 14.49, 14.48], [12.34, 5.93, 8.79], [10.55, 4.4, 0.56], [10.05, 14.3, 0.29], [13.44, 5.86, 12.39], [13.57, 1.61, 14.31], [11.47, 7.73, 4.47], [5.38, 9.17, 2.89], [11.42, 2.23, 3.18], [7.33, 3.1, 2.63], [12.28, 6.22, 1.8], [5.1, 0.3, 12.9], [8.72, 1.7, 10.52], [5.05, 13.49, 8.91], [3.67, 9.48, 6.81], [0.41, 10.67, 5.75], [2.41, 10.24, 13.11], [1.06, 13.99, 11.81], [3.82, 4.4, 1.37]]}}, "density": {"method": "The volume that VASP's r²SCAN+rVV10 gave after the learned potential's quench.", "known_error": "It was about 4% under the measured density in 32 chalcogenide glasses and films.", "g_per_cm3": 4.83}, "thermal_conductivity": {"method": "Calculated by the harmonic theory of Allen and Feldman, in r²SCAN+rVV10 without spin, by our plane-wave PAW DFT code. That relaxed the cell's atoms again at its volume, to 0.003 eV/Å, and found its force constants by perturbation theory, at 300 eV and Γ. They were interpolated to 4×4×4 wavevectors, with the long-ranged forces of the Born charges. A mode's diffusivity sums its couplings to the others by the heat flux, and we gave that sum's delta function a Gaussian's standard deviation of 0.34 meV, which is four spacings of the lower half of the modes. The modes have Bose–Einstein statistics, and the structure is frozen at every temperature. Anharmonicity, the long free paths of sound waves, any electrons' heat and a film's interfaces are left out.", "known_error": "It usually reads low, and it failed its check on changes. For about 35 chalcogenide glasses and films at room temperature, it gave a median of about 0.75 of the measured value, and 0.6 to 1.15 for eight in ten. Most bulk selenides read about 0.7, as did Ge₂Sb₂Te₅, the best-measured film, while one laboratory's films and two Te-rich glasses mostly read high. It followed the changes among bulk Ge–Ga–Se glasses, but among like tellurides it did worse than assuming none. Other temperatures are unchecked, and many such glasses soften or crystallise below 600 K.", "at_300_k_w_per_m_k": 0.117, "along_x_y_and_z_at_300_k_w_per_m_k": [0.134, 0.109, 0.108], "by_temperature_w_per_m_k": {"100 K": 0.108, "150 K": 0.113, "200 K": 0.115, "250 K": 0.117, "300 K": 0.117, "400 K": 0.118, "500 K": 0.118, "600 K": 0.118}}, "dielectric_response": {"method": "Perturbation theory in r²SCAN+rVV10 by our DFT code, on one shifted k-point, with the ions' part from the harmonic modes at Γ. One soft mode can dominate that part in a cell.", "known_error": "These weren't checked against measurements, and defect levels in a quenched cell's gap can inflate them. In 99 chalcogenide cells the electronic constant was a median 6% above that of a method in VASP, and the static one 9%. In this cell, the program warned that the k-points may be too few for this response.", "electronic_dielectric_constant": 9.54, "static_dielectric_constant": 14.7, "mean_born_charges_e": {"Ge": 2.39, "Se": -1.38, "Te": -0.19}}, "run_times": ["r²SCAN+rVV10 relaxation, perturbation theory with a field and Allen–Feldman sums in our DFT code (100 atoms): 3,047 s on 16 vCPUs (AMD EPYC)."]}